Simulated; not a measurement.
{"formula": "RbYCl4", "space_group": "C2/c", "property": "effective masses", "method": {"name": "r²SCAN+rVV10 without spin–orbit coupling or phonons, as the bare bands' conductivity masses, averaged over each edge's carriers at 300 K", "program": "The DFT code and BoltzTraP2 26.3.1"}, "notes": ["A carrier's mass is the harmonic mean over directions.", "The distance to the next band is the least at one k-point, among the states within 0.1 eV of the edge.", "Coordinates of k are in the reciprocal axes of the conventional cell.", "The remaining notes are on the crystal's structure and ground state.", "The gap of a halide in r²SCAN+rVV10 is typically 25 to 35% too narrow, by our tests."], "caution": "Some of these results are doubtful; see the notes after them.", "values": {"electron_mass_mₑ": 6.0, "electron_masses_by_direction_mₑ": {"along b": 4.0, "at 17° from c": 5.1, "at 17° from the normal to the bc plane": 17}, "electron_density_of_states_mass_mₑ": 5.6, "effective_density_of_conduction_states_at_300_K_per_cm3": 3.3e+20, "conduction_bottom_at": "zone-boundary point k = (0, 1, 0)", "distance_to_the_next_conduction_band_eV": 0.11, "hole_mass_mₑ": 3.7, "hole_masses_by_direction_mₑ": {"at 16° from a": 1.8, "along b": 7.0, "at 16° from the normal to the ab plane": 10}, "hole_density_of_states_mass_mₑ": 4.3, "effective_density_of_valence_states_at_300_K_per_cm3": 2.3e+20, "valence_top_at": "zone-boundary point k = (0, 1, 0)", "distance_to_the_next_valence_band_eV": 0.07}, "structure": {"cell": {"a": 9.487, "b": 14.376, "c": 6.738, "beta": 124.96}, "sites": [["Rb", "4e", 0, 0.1343, 0.25], ["Y", "4e", 0, 0.588, 0.25], ["Cl", "8f", 0.1593, 0.2891, 0.6818], ["Cl", "8f", 0.2068, 0.461, 0.2162]], "relaxed_in": "r²SCAN+rVV10", "starting_structure": "a calculated one from the Alexandria database"}, "ground_state": {"method": "r²SCAN+rVV10", "program": "dft", "energy_above_hull_meV_per_atom": 52, "magnetic_order": "none"}, "notes_on_the_results": {"notes": ["The remaining notes are on the crystal's structure and ground state.", "Another structure of this formula, one built by analogy with a form of NaYCl₄, in space group P-1, lies 33 meV per atom below the crystal."], "on_the_method": {"known_error": "We have no test on bands as narrow as its electrons' and holes', whose masses depend strongly on the functional, and whose real carriers often hop as small polarons."}}, "run_times": {"this_property": ["r²SCAN+rVV10 single point with band energies, 5 runs (12 atoms, 36 k-points): from 9 s (bands at 103 k-points) to 19 s (bands at 320 k-points) on 16 vCPUs, summing to 71 s.", "BoltzTraP2, band interpolation and Boltzmann transport (12 atoms, 9 bands, 392 irreducible k-points): 7 s on 4 vCPUs (AMD EPYC).", "Together these used 19 vCPU-minutes."]}}